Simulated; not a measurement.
{"formula": "Cs4HI2Br", "space_group": "P2/m", "property": "effective masses", "method": {"name": "r²SCAN+rVV10 without spin–orbit coupling or phonons, as the bare bands' conductivity masses, averaged over each edge's carriers at 300 K", "program": "The DFT code and BoltzTraP2 26.3.1", "known_error": "We have no test on bands as narrow as its holes', whose masses depend strongly on the functional, and whose real carriers often hop as small polarons, while in our tests the electrons' masses of 12 semiconductors were 8% off HSE06's."}, "notes": ["A carrier's mass is the harmonic mean over directions.", "The distance to the next band is the least at one k-point, among the states within 0.1 eV of the edge.", "A density-of-states mass gives the effective density of states at 300 K, and can lie under the conductivity mass where a band isn't parabolic.", "Coordinates of k are in the reciprocal axes of the conventional cell.", "The remaining notes are on the crystal's structure and ground state.", "The gap in r²SCAN+rVV10 is typically 20 to 30% too narrow, by our tests."], "structure": {"cell": {"a": 8.895, "b": 5.139, "c": 8.941, "beta": 109.24}, "sites": [["Cs", "2m", 0.2446, 0, 0.7797], ["Cs", "2n", 0.2274, 0.5, 0.2157], ["H", "1a", 0, 0, 0], ["I", "1f", 0, 0.5, 0.5], ["I", "1g", 0.5, 0, 0.5], ["Br", "1e", 0.5, 0.5, 0]], "relaxed_in": "r²SCAN+rVV10", "starting_structure": "a calculated one from the Alexandria database"}, "values": {"electron_mass_mₑ": 0.71, "electron_masses_by_direction_mₑ": {"along b": 0.56, "at 3° from [101]": 0.59, "at 3° from [10−1]": 1.3}, "electron_density_of_states_mass_mₑ": 0.87, "effective_density_of_conduction_states_at_300_K_per_cm3": 2e+19, "conduction_bottom_at": "Γ", "distance_to_the_next_conduction_band_eV": 0.0, "hole_mass_mₑ": 12, "hole_masses_by_direction_mₑ": {"along b": 6.3, "at 2° from [10−1]": 16, "at 2° from [101]": 34}, "hole_density_of_states_mass_mₑ": 8.7, "effective_density_of_valence_states_at_300_K_per_cm3": 6.5e+20, "valence_top_at": "zone-boundary point k = (0.5, 0.5, 0)", "distance_to_the_next_valence_band_eV": 1.09}, "ground_state": {"method": "r²SCAN+rVV10", "program": "dft", "energy_above_hull_meV_per_atom": 61, "magnetic_order": "none"}, "run_times": {"this_property": ["r²SCAN+rVV10 single point with band energies, 5 runs (8 atoms, 32 k-points): from 7 s (bands at 46 k-points) to 24 s (bands at 320 k-points) on 16 vCPUs (Intel Xeon), summing to 91 s.", "r²SCAN+rVV10 single point with band energies (8 atoms, 32 k-points, bands at 14 k-points): 16 s on 4 vCPUs (Intel Xeon).", "BoltzTraP2, band interpolation and Boltzmann transport (8 atoms, 3 bands, 566 irreducible k-points): 12 s on 4 vCPUs (Intel Xeon).", "Together these used 26 vCPU-minutes."]}}